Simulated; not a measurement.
{"kind": "a ferroelectric domain wall in a random alloy", "material": "Al₀.₄₁₇In₀.₅₈₃N", "phase": "wurtzite (P6₃mc), whose non-polar parent has flat hexagonal layers. That phase is assumed, and needn't be the stable one, nor switch in practice", "condition": "on its own relaxed lattice", "wall": "180° wall on (11-20), the armchair inversion boundary", "method": "Plane-wave PAW DFT at 0 K, with no applied field and no zero-point energy, in the DFT code, whose builds are named with the runs below. The main method is r²SCAN+rVV10, on whose forces the structures were relaxed. The periodic cell has 240 sites and two walls, and is 25 Å long. It holds one random arrangement (number 1), with the guests spread evenly over the planes, and its lattice is the single domain's, relaxed in the host's shape. The wall's energy is the mean of four walls, from two cells in which the domains have changed places, so that the alloy's local preference for either domain cancels. One wall was then put at four places, 1.7 Å apart, which climbing elastic bands join, with the wall held flat, so that all the rows of atoms in one plane reverse together. A wall that moves row by row meets lower barriers. The learned potential PET-MAD proposed starts and steps. It relaxed 6 shaken copies of each single domain, 11 of each place of the wall and several starting paths for each band, and DFT tried the lowest. A copy of a single domain in which a row had reversed wasn't counted, though in a rich alloy one can be lower. The values in r²SCAN, PBEsol, LDA and HSE06 are single points on the main method's structures, stretched as each one's lattice of the pure host is, which tend to agree better than separate relaxations would. In a rich alloy the pure host's stretch leaves the other methods under stress. The DFT code's energies are on a shifted 2×2×1 k-mesh, at a cutoff of 540 eV (510 in HSE06). Its search for lower electronic states was on for each of those points, which were closed shells, without spin.", "numerical_checks": "One arrangement in a small cell is only a sample. Along one series of AlScN the wall's energy strayed from a smooth trend by up to about 20%. Barriers hold only for the cell that is named, since in AlN eight lone defects' effects on one changed by 100% of their mean size, on average, in a cell of twice the area.", "series": ["The 180° wall on (11-20), the armchair inversion boundary, in AlN alloyed with In, in arrangement 1, changing the share of its Al that is replaced", "The 180° wall on (11-20), the armchair inversion boundary, in AlN with about 58% of its Al replaced, in arrangement 1, changing the guests"], "lab_check": "No measured barrier or binding energy was found, nor any directly measured wall energy, so those are unchecked. The main method met five of six marks on walls' structure and gap, which were set beforehand. At GaN's (10-10) wall one domain's Ga layers lie 7.5 pm along c from the other's N layers, against a measured 8 ± 1 (7% less), and the wall expands by 4.7 pm, against 0 ± 4, which is the miss (1.7% of the planes' spacing; Labat et al., doi:10.1021/acsnano.5b03857). That plane is lower than (11-20), as is seen. The gap there is unchanged within 0.4%, where luminescence suggests a fall of 0.55% (arXiv:1607.04036). That met its mark only barely, so small changes of a gap shouldn't be trusted. In GaN with 31% Sc, the steps between facing columns are 2% larger for the metals, and 15% smaller for N, than those imaged in a film that its authors modelled at that share (arXiv:2312.08645).", "wall_energy_mJ_per_m2": {"r²SCAN+rVV10": 298, "r²SCAN": 281, "PBEsol": 277, "LDA": 297, "HSE06": 274}, "mean_barrier_of_the_three_steps_in_both_directions_mJ_per_m2": {"r²SCAN+rVV10": 285, "r²SCAN": 286, "PBEsol": 265, "LDA": 279, "HSE06": 289}, "agreement": "The methods agree on the sign of the wall's energy, and span 8% of the largest value. The methods agree on the sign of the mean barrier to one step of the wall, and span 8% of the largest value.", "frame": "The wall lies in the xy plane, with the domain A above it and B below, and a step moves it upwards, so that B grows. From the non-polar parent, A's cations are shifted against its anions towards +x, and B's towards −x, and at a 90° wall both towards +z as well. A row is a line of atoms along x.", "steps": [{"band": 1, "cations_in_the_rows_that_reverse": {"Al": 4, "In": 4}, "barrier_upwards_and_downwards_eV": {"r²SCAN+rVV10": [2.486, 2.287], "r²SCAN": [2.5, 2.295], "PBEsol": [2.292, 2.111], "LDA": [2.368, 2.186], "HSE06": [2.529, 2.316]}}, {"band": 2, "cations_in_the_rows_that_reverse": {"In": 5, "Al": 3}, "barrier_upwards_and_downwards_eV": {"r²SCAN+rVV10": [2.04, 1.835], "r²SCAN": [2.048, 1.842], "PBEsol": [1.902, 1.728], "LDA": [1.971, 1.8], "HSE06": [2.055, 1.861]}}, {"band": 3, "cations_in_the_rows_that_reverse": {"Al": 3, "In": 5}, "barrier_upwards_and_downwards_eV": {"r²SCAN+rVV10": [2.241, 2.514], "r²SCAN": [2.26, 2.526], "PBEsol": [2.133, 2.367], "LDA": [2.212, 2.44], "HSE06": [2.29, 2.538]}}], "in_r²SCAN+rVV10": {"lattice_Å": {"a": 3.346, "c": 5.415}, "shift_between_the_domains_as_a_share_of_the_pure_host's": 1.119, "wall's_area_in_the_cell_Å2": 125.6, "pure_host's_wall_energy_mJ_per_m2": 299, "bonds_and_charges": {"about": "An ion's neighbours are the counter-ions within 1.27 times the mean of its three shortest bonds.", "in_a_single_domain": {"Al": {"ions_by_number_of_neighbours": {"4": 50}, "shortest_mean_longest_bond_Å": [1.855, 1.921, 2.021], "least_and_most_Bader_charge": [2.48, 2.49]}, "N": {"least_and_most_Bader_charge": [-2.45, -1.58]}, "In": {"ions_by_number_of_neighbours": {"4": 70}, "shortest_mean_longest_bond_Å": [2.086, 2.143, 2.22], "least_and_most_Bader_charge": [1.53, 1.57]}}, "within_2.9_Å_of_the_walls": {"Al": {"ions_by_number_of_neighbours": {"4": 27}, "shortest_mean_longest_bond_Å": [1.85, 1.914, 2.009], "least_and_most_Bader_charge": [2.48, 2.5]}, "N": {"least_and_most_Bader_charge": [-2.46, -1.58]}, "In": {"ions_by_number_of_neighbours": {"4": 37}, "shortest_mean_longest_bond_Å": [2.066, 2.139, 2.269], "least_and_most_Bader_charge": [1.52, 1.58]}}}}, "gap_on_the_k-mesh,_which_misses_Γ,_in_a_single_domain_and_with_the_walls_eV": {"r²SCAN+rVV10": [2.14, 2.06], "HSE06": [2.86, 2.79]}, "structure_in_r²SCAN+rVV10": {"about": "The atoms within 2.9 Å of the plane where the domains were joined, in Å.", "cell": [[10.831, 0.0, 0.0], [0.0, 11.592, 0.0], [-0.085, 2.873, 25.219]], "atoms": ["In -0.217 4.725 -2.577", "Al 2.402 6.654 -2.515", "N 0.488 6.748 -2.706", "N 2.897 4.818 -2.430", "In -0.302 10.633 -2.647", "Al 2.370 0.986 -2.534", "N 0.429 1.092 -2.555", "N 3.030 10.795 -2.593", "In 5.069 4.798 -2.432", "In 7.845 6.699 -2.508", "N 5.728 6.830 -2.274", "N 8.497 4.695 -2.403", "In 5.190 10.565 -2.539", "Al 7.952 0.900 -2.593", "N 6.092 0.883 -2.527", "N 8.359 10.614 -2.688", "Al -0.237 1.911 -0.934", "Al 2.395 3.770 -0.925", "N 0.507 3.611 -0.925", "N 3.023 1.990 -1.040", "In -0.196 7.630 -0.880", "In 2.517 9.526 -0.954", "N 0.326 9.630 -0.940", "N 3.057 7.460 -0.921", "In 5.224 1.831 -0.871", "Al 7.919 3.755 -0.910", "N 6.024 3.751 -0.858", "N 8.646 1.963 -1.110", "Al 4.996 7.692 -0.782", "In 7.796 9.533 -0.917", "N 5.539 9.484 -0.688", "N 8.479 7.580 -0.712", "In 0.320 10.585 0.923", "In 2.969 0.894 0.839", "N -0.091 1.096 0.859", "N 2.463 10.484 0.902", "In 0.391 4.736 0.871", "Al 3.127 6.620 0.816", "N -0.326 6.704 1.056", "N 2.633 4.798 0.689", "Al 5.803 10.476 0.942", "In 8.507 0.932 0.792", "N 5.155 0.635 0.897", "N 7.714 10.589 0.913", "In 5.890 4.908 0.906", "Al 8.601 6.620 0.886", "N 5.035 6.865 0.931", "N 8.123 4.809 0.693", "Al 0.435 7.596 2.501", "In 3.212 9.499 2.564", "N -0.239 9.368 2.572", "N 2.340 7.497 2.340", "Al 0.462 1.826 2.579", "In 3.116 3.753 2.518", "N -0.136 3.585 2.554", "N 2.380 1.738 2.713", "Al 5.846 7.619 2.465", "In 8.435 9.467 2.561", "N 5.397 9.519 2.592", "N 7.724 7.452 2.344", "In 5.753 1.750 2.598", "In 8.550 3.784 2.521", "N 5.255 3.821 2.616", "N 7.863 1.800 2.587"]}, "run_times": ["r²SCAN+rVV10 relaxation of the unit cell, with starts or steps proposed by the learned potential PET-MAD, and its Berry phases (4 atoms): 26 s on 8 vCPUs (AMD EPYC).", "r²SCAN+rVV10 relaxations and elastic bands of a clean wall in the DFT code, with starts or steps proposed by the learned potential PET-MAD (60 atoms): 322 s on 8 vCPUs (AMD EPYC).", "r²SCAN+rVV10 single points, with a search for lower electronic states (60 atoms): 61 s on 8 vCPUs (AMD EPYC).", "r²SCAN+rVV10 relaxations of the alloy's two single domains, in the DFT code, with starts or steps proposed by the learned potential PET-MAD (240 atoms): 1,234 s on 16 vCPUs (Intel Xeon).", "r²SCAN+rVV10 relaxations of the alloy with the wall at one place, in the DFT code, with starts or steps proposed by the learned potential PET-MAD, 5 runs (240 atoms): 346 to 1,064 s each on 16 vCPUs (AMD EPYC, Intel Xeon).", "r²SCAN+rVV10 elastic bands of one step of the wall, in the DFT code, with starts or steps proposed by the learned potential PET-MAD, 3 runs (240 atoms): 2,023 to 4,096 s each on 16 vCPUs (AMD EPYC, Intel Xeon).", "r²SCAN+rVV10 single points, with a search for lower electronic states (240 atoms): 1,662 s on 16 vCPUs (AMD EPYC 9755).", "r²SCAN relaxation of the unit cell, with starts or steps proposed by the learned potential PET-MAD, and its Berry phases (4 atoms): 22 s on 8 vCPUs (AMD EPYC).", "r²SCAN single points, with a search for lower electronic states (240 atoms): 559 s on 16 vCPUs (AMD EPYC).", "PBEsol relaxation of the unit cell, with starts or steps proposed by the learned potential PET-MAD, and its Berry phases (4 atoms): 20 s on 8 vCPUs (AMD EPYC).", "PBEsol single points, with a search for lower electronic states (240 atoms): 1,356 s on 16 vCPUs (AMD EPYC 9755).", "LDA relaxation of the unit cell, with starts or steps proposed by the learned potential PET-MAD, and its Berry phases (4 atoms): 17 s on 8 vCPUs (AMD EPYC).", "LDA single points, with a search for lower electronic states (240 atoms): 642 s on 16 vCPUs (Intel Xeon).", "HSE06 relaxation of the unit cell, with starts or steps proposed by the learned potential PET-MAD (4 atoms): 19 s on 8 vCPUs (AMD EPYC).", "HSE06 single points, with a search for lower electronic states (240 atoms): 8,349 s on 32 vCPUs (Intel Xeon)."]}